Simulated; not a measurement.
{"formula": "Ta5W4Cr", "space_group": "P4/mmm", "property": "magnetic ground state among collinear orders", "method": {"name": "r²SCAN", "program": "dft", "known_error": "On metals of V to Ni other than oxides and halides in our tests, it told rightly whether a magnet has a net moment or is an antiferromagnet in 82 of 96, made strong magnets' net moments 14% too large on average, and gave moments to 13 of 22 that have no magnetic order. Its competing phases and elements may have used any of our builds. Put on one zero, their energies agreed within 0.13 meV per atom in nine of ten, but about one magnetic run in fifty ended in another state."}, "notes": ["The moments are spins alone, and a site's is that within a sphere whose radius is about 0.4 of its atom's shortest bond.", "A label such as Ta3 counts that element's sites, in the structure's order.", "The values with spin–orbit coupling rest on a further run, with no atom moved and the spins started along c. All the others leave it out.", "Moments that are too large can reverse the polarisation's sign, as they do in iron.", "r²SCAN puts the magnetic metals Cr, Fe and Co too low in energy beside many of their compounds, so one that has been made can seem unstable, most of all where that element is among its competing phases.", "In our tests r²SCAN made most magnetic metals' net moments too large, a few by over half. A weak moment can be several times too large, and even a large one may not be real."], "caution": "Some of these results are doubtful; see the notes after them.", "values": {"magnetic_order": "ferromagnetic", "kind_of_order_is_decided_in_this_method": false, "net_moment_μB_per_formula_unit": 0.79, "magnetisation_T": 0.056, "site_moments_μB": {"Ta3": -0.13, "Cr": 1.06}, "spin_polarisation_at_fermi_level_percent": -20, "with_spin_orbit": {"sizes_of_spin_moments_μB": {"Cr": 1.06}, "net_spin_moment_μB_per_formula_unit": 0.76}, "without_it_on_the_same_k_points": {"sizes_of_spin_moments_μB": {"Cr": 1.04}, "net_spin_moment_μB_per_formula_unit": 0.73}, "list_of_orders": [{"order": "parallel spins", "energy_meV_per_magnetic_atom": 0}, {"order": "spins opposed in none of the Cr–Cr pairs at 3.21 Å, none at 4.53 Å and all at 16.00 Å", "energy_meV_per_magnetic_atom": 8.0}, {"order": "spins opposed in 1/4 of the Cr–Cr pairs at 3.21 Å, half at 4.53 Å and none at 16.00 Å", "energy_meV_per_magnetic_atom": 9.9}, {"order": "spins opposed in half of the Cr–Cr pairs at 3.21 Å, all at 4.53 Å and all at 16.00 Å", "energy_meV_per_magnetic_atom": 14.9}]}, "structure": {"cell": {"a": 3.205, "c": 16.025}, "sites": [["Ta", "1a", 0, 0, 0], ["Ta", "2g", 0, 0, 0.2029], ["Ta", "2g", 0, 0, 0.4051], ["W", "2h", 0.5, 0.5, 0.1013], ["W", "2h", 0.5, 0.5, 0.3042], ["Cr", "1d", 0.5, 0.5, 0.5]], "relaxed_in": "r²SCAN", "starting_structure": "a calculated one from the Alexandria database"}, "ground_state": {"method": "r²SCAN", "program": "dft", "energy_above_hull_meV_per_atom": 39}, "notes_on_the_results": {"notes": ["By their coarse meshes of k-points, the list's energies can be several meV off.", "The polarisation is averaged over about 0.1 eV, and is negative since it favours the minority spin.", "The magnetic order is undecided, since the lowest states are too close to rank with confidence. One of them has opposed spins and no net moment, and the values are for another.", "This is the lowest state found from 13 collinear starts. The list's distances and energies, per Cr, are from rougher runs with fewer k-points, on the structure relaxed from parallel spins. With the two compared states relaxed and with the full k-points, the best other state lies 3.5 meV per Cr higher. The list leaves out further states, from +17.0 up."]}}